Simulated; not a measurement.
{"material": "amorphous Hf₅₁Ti₃₉Zr₁₀ oxide", "family": "amorphous high-κ oxides", "design": {"base": "Hf", "second": "Zr", "second_percent": 10, "third": "Ti", "third_percent": 39, "fourth": null, "fourth_percent": 0, "nitrogen": 0}, "nominal_atomic_percent": {"Hf": 17.0, "O": 66.67, "Ti": 13.0, "Zr": 3.33}, "method": "One cell of this glass, which learned potentials quenched from the melt and DFT then relaxed. One cell's values scatter about the glass's. Springs kept the hot anions from pairing. So fast a quench leaves more disorder than a real glass has, and the composition may really crystallise or unmix. VASP then calculated the cells in r²SCAN+rVV10 at one k-point, without spin. A cell counts as relaxed if no force is over 0.15 eV/Å. A learned potential proposes how the ions follow a strain or a field, and directions in which it slides are pinned. That can leave one cell's modulus a fifth too high. The moduli are Voigt's averages, an upper bound. Neighbours are counted within 1.32 times the cation's usual distance to its three nearest anions, and their means are over the cations. The mean bond length averages each kind of bond's median. The formation energy is from the elements' crystals and molecules, whose runs had their own cutoff and k-meshes, with no correction. The electrons' responses are plain r²SCAN's. The spectrum is of independent electrons on a finer mesh, with the empty bands raised by HSE06's shift. Tauc's line is fitted where α is 30,000 to 200,000 per cm, and no gap is given where it ends well below the cells' lowest transitions. The index is at 633 nm, from ε∞ in a finite field, with that spectrum's dispersion.", "check_against_measurements": {"summary": "Against measurements on dense films and bulk glasses of oxides and oxynitrides, this method's mean error, and its root-mean-square error in a change, were: density 1% low and 5% (45 cases); Young's modulus 18% low and 21% (29 cases); index 1% high and 3% (34 cases); dielectric constant κ 3% low and 37% (76 cases); Tauc gap 13% low and 23% (31 cases, and 1 with no value). Over amorphous materials of all sorts, they were 1% high and 2% for 50 bond lengths, and 1% high and 13% for 53 coordination numbers. No formation energy or thermal conductivity was compared.", "properties": {"density": {"bar": "met", "least_change_taken_as_resolved": "12%"}, "Young's modulus": {"bar": "missed, with an error in a change of 21% (23% among films), against a bar of 11% and 64% for predicting no change", "least_change_taken_as_resolved": "26%"}, "refractive index": {"bar": "missed, with an error in a change of 4.1% among films, against a bar of 3.5% and 19% for predicting no change", "least_change_taken_as_resolved": "7%"}, "dielectric constant κ": {"bar": "missed, with an error in a change of 37% (45% among films), against a bar of 15% and 90% for predicting no change", "least_change_taken_as_resolved": "57%"}, "Tauc gap": {"bar": "missed, with an error in a change of 23%, against a bar of 9% and 39% for predicting no change", "least_change_taken_as_resolved": "26%"}, "mean bond length": {"bar": "missed, with an error in a change of 2.7% among films, against a bar of 2% and 22% for predicting no change", "least_change_taken_as_resolved": "4%"}, "mean coordination number": {"bar": "missed, with an error in a change of 13% (15% among films), against a bar of 10% and 69% for predicting no change", "least_change_taken_as_resolved": "17%"}}}, "atoms_in_the_cell": {"Hf": 17, "O": 66, "Ti": 13, "Zr": 3}, "density_g_per_cm3": 6.813, "youngs_modulus_gpa": 111.515, "mean_coordination": 5.909, "mean_bond_length_angstrom": 2.043, "formation_energy_ev_per_atom": -3.552, "static_dielectric_constant": 19.333, "refractive_index": 2.169, "tauc_gap_ev": 4.288, "bulk_modulus_gpa": 106.42, "shear_modulus_gpa": 42.07, "electronic_dielectric_constant": 4.519, "hse06_gap_between_levels_at_gamma_ev": 4.313, "failures": [], "structure_from_the_learned_potential": {"cubic_cell_side_angstrom": 10.698, "positions_angstrom": {"Hf": [[5.927, 8.968, 2.042], [7.482, 2.592, 2.265], [2.161, 5.938, 2.71], [1.286, 2.815, 4.292], [5.938, 9.74, 9.461], [8.851, 10.278, 7.619], [9.153, 9.933, 1.304], [8.582, 2.781, 5.339], [6.589, 7.763, 6.619], [0.119, 3.522, 1.247], [8.545, 10.245, 4.48], [8.009, 4.683, 8.43], [1.284, 10.418, 6.143], [1.436, 9.816, 2.987], [4.131, 3.171, 2.237], [0.699, 0.032, 9.725], [8.773, 1.838, 10.008]], "O": [[0.586, 6.383, 6.816], [5.307, 9.899, 3.81], [7.416, 3.496, 6.828], [7.977, 9.009, 5.981], [3.825, 2.237, 0.394], [7.267, 6.148, 7.358], [9.227, 4.867, 5.41], [10.048, 9.793, 3.213], [5.403, 9.355, 7.415], [3.12, 9.182, 1.507], [1.326, 5.032, 4.432], [1.344, 8.722, 10.053], [4.651, 7.474, 5.955], [3.29, 7.161, 3.856], [2.477, 6.599, 8.998], [0.097, 9.535, 7.909], [1.239, 0.816, 4.366], [8.066, 0.975, 1.059], [2.707, 0.265, 10.17], [1.59, 9.007, 4.859], [0.085, 5.462, 2.112], [7.397, 0.524, 8.843], [4.509, 2.91, 7.795], [8.19, 6.075, 2.335], [9.681, 7.003, 9.006], [3.129, 0.656, 2.703], [7.202, 8.914, 0.284], [9.908, 1.316, 8.256], [2.743, 6.441, 0.849], [9.562, 7.043, 4.227], [4.525, 8.386, 9.918], [6.578, 6.747, 4.604], [7.844, 0.979, 6.348], [4.487, 4.87, 5.605], [9.396, 10.289, 9.968], [2.158, 3.142, 6.281], [7.561, 8.619, 8.513], [5.393, 10.483, 0.754], [7.542, 3.892, 3.875], [10.515, 2.678, 5.902], [2.437, 8.922, 7.388], [1.001, 7.741, 2.586], [8.802, 3.371, 0.808], [7.214, 3.02, 9.276], [6.07, 3.925, 1.54], [3.481, 2.634, 4.187], [0.159, 2.015, 10.48], [7.336, 5.958, 10.143], [0.484, 10.454, 1.165], [9.47, 7.943, 0.797], [5.58, 7.039, 1.755], [7.713, 9.308, 2.801], [9.825, 3.996, 8.511], [1.805, 1.082, 8.077], [8.138, 1.397, 3.831], [4.912, 0.78, 8.882], [10.324, 2.896, 3.135], [4.124, 5.051, 2.931], [4.511, 5.027, 10.458], [5.378, 1.821, 5.65], [2.038, 3.605, 2.243], [3.461, 0.04, 5.659], [2.372, 3.461, 8.969], [0.983, 4.763, 10.59], [5.565, 1.801, 2.801], [9.997, 10.548, 5.833]], "Ti": [[2.602, 5.109, 9.989], [8.303, 7.571, 9.984], [8.013, 5.732, 4.039], [3.686, 0.356, 1.005], [3.982, 3.219, 6.018], [4.594, 0.818, 4.236], [3.874, 9.083, 6.397], [5.905, 5.559, 0.703], [4.69, 6.216, 4.394], [10.678, 5.926, 5.252], [3.399, 1.861, 9.159], [9.979, 7.015, 2.334], [2.943, 8.062, 0.01]], "Zr": [[6.331, 1.862, 7.617], [0.648, 2.853, 7.817], [0.834, 7.632, 8.341]]}}, "structure_relaxed_by_dft": {"cubic_cell_side_angstrom": 10.671, "positions_angstrom": {"Hf": [[5.897, 8.939, 2.008], [7.474, 2.591, 2.253], [2.161, 5.927, 2.703], [1.279, 2.811, 4.276], [5.945, 9.742, 9.441], [8.826, 10.239, 7.595], [9.116, 9.913, 1.293], [8.554, 2.765, 5.325], [6.584, 7.742, 6.621], [0.112, 3.54, 1.221], [8.509, 10.213, 4.468], [7.959, 4.656, 8.435], [1.26, 10.39, 6.133], [1.416, 9.79, 2.986], [4.124, 3.197, 2.218], [0.688, 0.023, 9.702], [8.757, 1.867, 9.951]], "O": [[0.594, 6.244, 6.864], [5.292, 9.885, 3.776], [7.391, 3.486, 6.813], [7.968, 8.978, 5.973], [3.843, 2.238, 0.38], [7.254, 6.119, 7.34], [9.221, 4.842, 5.39], [10.011, 9.747, 3.197], [5.422, 9.378, 7.393], [3.171, 9.148, 1.512], [1.336, 5.018, 4.427], [1.359, 8.685, 10.019], [4.649, 7.479, 5.957], [3.271, 7.177, 3.849], [2.517, 6.577, 8.953], [0.091, 9.484, 7.858], [1.227, 0.813, 4.349], [8.066, 0.994, 1.039], [2.694, 0.274, 10.157], [1.488, 8.958, 4.858], [0.091, 5.459, 2.12], [7.393, 0.533, 8.828], [4.484, 2.914, 7.779], [8.184, 6.071, 2.34], [9.67, 6.987, 8.981], [3.104, 0.653, 2.696], [7.191, 8.896, 0.288], [9.904, 1.276, 8.241], [2.754, 6.416, 0.84], [9.551, 7.038, 4.244], [4.552, 8.355, 9.898], [6.572, 6.746, 4.607], [7.798, 0.967, 6.327], [4.473, 4.879, 5.6], [9.375, 10.225, 9.93], [2.156, 3.131, 6.265], [7.535, 8.589, 8.491], [5.389, 10.476, 0.734], [7.523, 3.886, 3.873], [10.489, 2.67, 5.887], [2.43, 8.892, 7.369], [1.017, 7.722, 2.566], [8.776, 3.397, 0.797], [7.14, 3.011, 9.273], [6.061, 3.932, 1.554], [3.463, 2.646, 4.159], [0.166, 1.991, 10.471], [7.326, 5.938, 10.11], [0.49, 10.406, 1.16], [9.446, 7.917, 0.8], [5.562, 7.002, 1.753], [7.676, 9.289, 2.785], [9.738, 3.869, 8.587], [1.798, 1.063, 8.042], [8.119, 1.395, 3.813], [4.895, 0.775, 8.855], [10.292, 2.908, 3.112], [4.113, 5.056, 2.95], [4.506, 4.987, 10.433], [5.34, 1.81, 5.633], [2.038, 3.622, 2.205], [3.426, 0.016, 5.615], [2.349, 3.438, 8.963], [0.954, 4.804, 10.526], [5.541, 1.805, 2.782], [9.954, 10.563, 5.808]], "Ti": [[2.598, 5.103, 9.957], [8.296, 7.552, 9.957], [8.001, 5.722, 4.045], [3.687, 0.371, 1.007], [3.965, 3.224, 5.999], [4.568, 0.823, 4.206], [3.885, 9.084, 6.408], [5.904, 5.541, 0.688], [4.67, 6.236, 4.393], [10.668, 5.909, 5.259], [3.395, 1.863, 9.147], [9.961, 7.019, 2.346], [2.962, 8.043, 0.016]], "Zr": [[6.304, 1.859, 7.594], [0.643, 2.833, 7.798], [0.862, 7.603, 8.304]]}}, "run_times": ["melt and quench on the learned potential PET-MAD-S 1.6 (with VASP's single points, to correct its pressure), 6 runs (99 to 102 atoms): 3,939 to 11,639 s each on 4 vCPUs (AMD EPYC, Intel Xeon).", "r²SCAN+rVV10 relaxation in VASP, 6 runs (99 to 102 atoms): 440 to 8,438 s each on 16 vCPUs (AMD EPYC, Intel Xeon).", "r²SCAN response to a field in VASP, 4 runs (99 to 102 atoms): 894 to 2,220 s each on 16 vCPUs (AMD EPYC, Intel Xeon).", "r²SCAN+rVV10 force constants in VASP, 4 runs (99 to 102 atoms): 765 to 1,383 s each on 16 vCPUs (AMD EPYC).", "r²SCAN+rVV10 elastic constants in VASP, 6 runs (99 to 102 atoms): 1,147 to 3,024 s each on 16 vCPUs (AMD EPYC, Intel Xeon).", "HSE06 levels in VASP, 4 runs (99 to 102 atoms): 258 to 375 s each on 16 vCPUs (AMD EPYC, Intel Xeon).", "r²SCAN optical spectrum in VASP, 4 runs (99 to 102 atoms): 631 to 1,070 s each on 16 vCPUs (AMD EPYC, Intel Xeon)."]}